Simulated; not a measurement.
{"formula": "Hf3Au4Al2", "space_group": "C2/m", "property": "optical response and colour of a metal", "method": {"name": "r²SCAN", "program": "dft", "known_error": "In our tests on 21 metals, its reflectance near 633 nm missed the measured one by 4 percentage points in the median, but by 19 to 28 in copper, TiN and AuAl₂, and in an earlier test by 38 in VN."}, "notes": ["The spectrum is that of independent particles, without local fields or spin–orbit coupling. The free electrons' damping isn't calculated, but taken as 0.1 eV. The transitions between bands are smeared by 0.1 eV, and their lifetimes, which would smooth peaks and dips, are left out.", "A reflectance is a flat surface's at normal incidence, and the colour is that of its mirror reflection in daylight. They and ε are means over polarisations. The film is free-standing and has that mean ε, and the sunlight is AM1.5G. The sphere is far smaller than the wavelength, and a value for a range is a mean over photon energy.", "r²SCAN puts the filled d bands of Au too high, so any transitions from them begin too low, in a true metal by some tenths of an eV.", "The lowest plasmon is taken as the first energy at which ε₁ rises through zero with an ε₂ under 2, or under 5 if that zero is sharp. The strongest peak of energy loss can lie far higher. Over 8 eV ε₁ often grazes zero, so the plasmon can be many eV wide, and another zero could have counted. Its energy hasn't been tested against measurement."], "structure": {"cell": {"a": 9.979, "b": 4.562, "c": 8.408, "beta": 122.51}, "sites": [["Hf", "2a", 0, 0, 0], ["Hf", "4i", 0.3371, 0, 0.3266], ["Au", "4i", 0.0698, 0, 0.3945], ["Au", "4i", 0.2944, 0, 0.9464], ["Al", "4i", 0.3853, 0, 0.7147]], "relaxed_in": "r²SCAN", "starting_structure": "a calculated one from the Alexandria database"}, "values": {"unscreened_plasma_energy_of_free_electrons_eV": 4.82, "least_unscreened_plasma_energy_over_polarisations_eV": 3.26, "polarisation_of_plasmon_and_onset": "in the direction in which the crystal conducts best", "lowest_plasmon_eV": 14.19, "interband_onset_eV": null, "reflectance_percent": {"450 nm": 51, "550 nm": 55, "633 nm": 57, "650 nm": 56}, "permittivity_at_633_nm": {"ε1": -0.94, "ε2": 20}, "interband_ε2": {"0.5 eV": 52, "0.75 eV": 30, "1 eV": 23, "1.25 eV": 21, "1.5 eV": 20, "2 eV": 19, "3 eV": 12, "5 eV": 9.4}, "plasmonic_quality_−ε1/ε2_at_633_nm": 0.05, "colour_CIELAB": {"L*": 79, "a*": 0, "b*": 4, "C*": 4}, "sunlight_absorbed_by_an_opaque_piece_percent": 42, "daylight_through_a_10_nm_film_percent": 26, "width_of_hyperbolic_range_eV": 0.0, "absorption_of_a_small_sphere_in_water_um2_per_um3": {"400 to 700 nm": 15, "700 to 1350 nm": 5.0}, "mean_interband_ε2_from_800_to_2500_nm": 26}, "ground_state": {"method": "r²SCAN", "program": "dft", "energy_above_hull_meV_per_atom": 53, "magnetic_order": "none"}, "notes_on_the_results": {"notes": ["The free electrons' plasma energy is 4.82 eV (6.9 at 53° from a, 3.3 at 20° from c and 3.3 along b). The plasmon is given for light polarised in the direction in which the crystal conducts best. That polarisation's ε₁ first rises through zero at 4.16 eV, but with an ε₂ of 6.1 that is too damped to count as a plasmon. The lowest zero that is sharp, or has little loss, is the plasmon at 14.19 eV.", "For light polarised in the direction in which the crystal conducts best, the ε₂ of the transitions between bands is already over 1 at 0.3 eV, the lowest energy that is looked at, so no onset is given. A clear window, in which it stays under 1 just above the plasmon, is looked for only where the plasmon lies under 5 eV.", "At 633 nm, by axis, ε is −16 + 21i at 55° from a, 5.8 + 19i along b and 7.3 + 20i at 22° from c. Depending on the polarisation, the reflectance runs from 49 to 72%, a contrast of 22 points by the unrounded values.", "The absorption of a small sphere of it in water has no strong, clear peak between 0.5 and 5 eV, but rises to 48 μm² per μm³ by 5 eV. The sphere's plasmon needs ε₁ near −3.5 and a small ε₂.", "From 0.77 eV to 4.16 eV, ε₁ is negative for one polarisation and positive for another, and that is the widest of several such stretches. But to count as hyperbolic it has to be larger in size than ε₂ in both, and no such range is 0.05 eV wide. Within that stretch it comes nearest at 1.65 eV, where ε is −14 + 26i at 51° from a and 8.5 + 20i at 19° from c."]}, "run_times": {"this_property": ["r²SCAN single point with independent-particle optics (9 atoms, 375 k-points, 144 bands, k·p interpolation between the k-points): 2.0 min on 4 vCPUs (AMD EPYC)."]}}